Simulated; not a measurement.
{"formula": "Sr", "space_group": "Fm-3m", "property": "sound speeds, the Debye temperature, and rough estimates of the thermal conductivity", "method": {"name": "Christoffel's equation for sound, starting from the crystal as relaxed in LAK", "program": "VASP 6.6.1", "run_in": "LAK", "by_quantity": ["Debye temperature, longitudinal speed of sound, transverse speed of sound: LAK, from the elastic constants"], "in_general": "The elastic constants, from strained cells in the ground state's own method, give the speeds and the Debye temperature. Cahill's model gives the conductivity of a glass, and Slack's formula a rough one for the crystal, with no scattering calculated and the anharmonicity guessed from Poisson's ratio. In our test on 51 measured crystals, with r²SCAN's elastic constants, Slack's was typically off by a factor of 2.6, either way. The ground state's own program gives the stresses. Our own scripts fit the elastic constants to them, and apply the published formulas."}, "structure": {"cell": {"a": 6.116}, "sites": [["Sr", "4a", 0, 0, 0]], "relaxed_in": "LAK", "starting_structure": "a measured one from the Crystallography Open Database"}, "values": {"longitudinal_sound_speed_of_a_polycrystal_in_km/s": 2.7, "shear_sound_speed_of_a_polycrystal_in_km/s": 1.36, "Debye_mean_of_the_sound_speeds_in_km/s": 1.47, "highest_sound_speed_in_any_direction_in_km/s": 3.02, "lowest_sound_speed_in_any_direction_in_km/s": 0.89, "acoustic_impedance_of_a_polycrystal_in_MRayl": 6.9, "Debye_temperature_from_the_elastic_constants_in_K": 114, "least_lattice_thermal_conductivity_at_300_K_by_Cahill's_model_in_W/(m_K)": 0.2, "lattice_thermal_conductivity_at_300_K_by_Slack's_formula_in_W/(m_K)": null}, "notes_on_the_results": {"notes": ["Sound, from the elastic constants by VASP's LAK: in a polycrystal 2.70 km/s lengthwise and 1.36 in shear, from a bulk modulus of 12.3 GPa, a shear modulus of 4.7 GPa and a density of 2.54 g/cm³. Its acoustic impedance is 6.9 MRayl.", "The three waves' speeds in km/s are 2.42, 1.79 and 1.79 along a. Over all directions they range from 0.89 to 3.02.", "Debye temperature: 114 K, from a mean speed of 1.47 km/s, which is over the single crystal's directions and weights the slowest waves most.", "Cahill's model gives 0.20 W/(m K) at 300 K for the conductivity that its lattice would have as a glass, which is roughly the least that it could have.", "In LAK it is a metal, whose electrons carry and scatter heat, so Slack's estimate is left out."]}, "run_times": {"this_calculation": ["The learned potential PET-OMat, finite-difference Hessian to precondition DFT's relaxation, 2 runs (1 atom): 1 s each on 4 vCPUs (Intel Xeon).", "VASP, LAK relaxation in a fixed cell for the elastic constants, 2 runs (1 atom, 19×19×19 k-mesh, 1 step): 2.9 to 3.8 min each on 16 vCPUs (AMD EPYC).", "Together these used 1.8 vCPU-hours."]}}